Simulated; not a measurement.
{"formula": "C11H18INO", "space_group": "P-1", "property": "electric field gradients and quadrupole couplings", "method": {"name": "r²SCAN+rVV10", "program": "dft", "known_error": "In our tests on 74 crystals, 83 quadrupole couplings of various elements lay typically 10% from the measured ones, and within 25% four times in five, though small ones can be far off."}, "notes": ["The gradients are for atoms at rest. Vzz is the tensor's principal value of largest size. A coupling is the size of eQVzz/h, for the isotope's tabulated quadrupole moment Q (Stone, IAEA, INDC(NDS)-0833, 2021). A site's number counts its element's sites in the structure's order.", "Spin–orbit coupling is left out, which can move the gradients at and beside I. In our tests it moved some heavy elements' by next to nothing, and Bi's in Bi₂Se₃ by over half.", "Our tests had no ²H, and no ¹⁴N in a molecule. Where water or a CH₃, NH₃ or NH₄ group turns, a measured coupling is an average, and can be far smaller.", "The remaining notes are on the crystal's structure and ground state.", "In a crystal of molecules, the gap in r²SCAN+rVV10 was typically 35 to 45% narrower than by G₀W₀ in our tests.", "With spin–orbit coupling a gap in r²SCAN+rVV10 is usually too narrow, so it needn't be nearer the real one than the gap without."], "caution": "Some of these results are doubtful; see the notes after them.", "values": {"sites": {"C1": {"Vzz_1e21_V_per_m2": 2.81, "asymmetry": 0.11}, "C2": {"Vzz_1e21_V_per_m2": 3.06, "asymmetry": 0.13}, "C3": {"Vzz_1e21_V_per_m2": 2.96, "asymmetry": 0.15}, "C4": {"Vzz_1e21_V_per_m2": 4.22, "asymmetry": 0.01}, "C5": {"Vzz_1e21_V_per_m2": 2.59, "asymmetry": 0.47}, "C6": {"Vzz_1e21_V_per_m2": 3.97, "asymmetry": 0.06}, "C7": {"Vzz_1e21_V_per_m2": 3.97, "asymmetry": 0.25}, "C8": {"Vzz_1e21_V_per_m2": 3.11, "asymmetry": 0.06}, "C9": {"Vzz_1e21_V_per_m2": 3.1, "asymmetry": 0.32}, "C10": {"Vzz_1e21_V_per_m2": 2.82, "asymmetry": 0.09}, "C11": {"Vzz_1e21_V_per_m2": 1.08, "asymmetry": 0.09}, "H1": {"Vzz_1e21_V_per_m2": 2.9, "asymmetry": 0.05, "isotope": "2H", "quadrupole_coupling_size_MHz": 0.2, "highest_NQR_line_MHz": 0.153}, "H2": {"Vzz_1e21_V_per_m2": 2.66, "asymmetry": 0.08, "isotope": "2H", "quadrupole_coupling_size_MHz": 0.184, "highest_NQR_line_MHz": 0.142}, "H3": {"Vzz_1e21_V_per_m2": 2.8, "asymmetry": 0.07, "isotope": "2H", "quadrupole_coupling_size_MHz": 0.193, "highest_NQR_line_MHz": 0.148}, "H4": {"Vzz_1e21_V_per_m2": 2.67, "asymmetry": 0.07, "isotope": "2H", "quadrupole_coupling_size_MHz": 0.184, "highest_NQR_line_MHz": 0.142}, "H5": {"Vzz_1e21_V_per_m2": 2.52, "asymmetry": 0.06, "isotope": "2H", "quadrupole_coupling_size_MHz": 0.174, "highest_NQR_line_MHz": 0.133}, "H6": {"Vzz_1e21_V_per_m2": 2.87, "asymmetry": 0.06, "isotope": "2H", "quadrupole_coupling_size_MHz": 0.198, "highest_NQR_line_MHz": 0.152}, "H7": {"Vzz_1e21_V_per_m2": 2.64, "asymmetry": 0.09, "isotope": "2H", "quadrupole_coupling_size_MHz": 0.182, "highest_NQR_line_MHz": 0.141}, "H8": {"Vzz_1e21_V_per_m2": 2.54, "asymmetry": 0.04, "isotope": "2H", "quadrupole_coupling_size_MHz": 0.176, "highest_NQR_line_MHz": 0.134}, "H9": {"Vzz_1e21_V_per_m2": 2.79, "asymmetry": 0.09, "isotope": "2H", "quadrupole_coupling_size_MHz": 0.193, "highest_NQR_line_MHz": 0.149}, "H10": {"Vzz_1e21_V_per_m2": 2.73, "asymmetry": 0.08, "isotope": "2H", "quadrupole_coupling_size_MHz": 0.188, "highest_NQR_line_MHz": 0.145}, "H11": {"Vzz_1e21_V_per_m2": 2.7, "asymmetry": 0.07, "isotope": "2H", "quadrupole_coupling_size_MHz": 0.187, "highest_NQR_line_MHz": 0.143}, "H12": {"Vzz_1e21_V_per_m2": 2.79, "asymmetry": 0.04, "isotope": "2H", "quadrupole_coupling_size_MHz": 0.193, "highest_NQR_line_MHz": 0.146}, "H13": {"Vzz_1e21_V_per_m2": 2.83, "asymmetry": 0.06, "isotope": "2H", "quadrupole_coupling_size_MHz": 0.196, "highest_NQR_line_MHz": 0.15}, "H14": {"Vzz_1e21_V_per_m2": 2.8, "asymmetry": 0.03, "isotope": "2H", "quadrupole_coupling_size_MHz": 0.194, "highest_NQR_line_MHz": 0.147}, "H15": {"Vzz_1e21_V_per_m2": 2.62, "asymmetry": 0.03, "isotope": "2H", "quadrupole_coupling_size_MHz": 0.181, "highest_NQR_line_MHz": 0.137}, "H16": {"Vzz_1e21_V_per_m2": 2.88, "asymmetry": 0.05, "isotope": "2H", "quadrupole_coupling_size_MHz": 0.199, "highest_NQR_line_MHz": 0.152}, "H17": {"Vzz_1e21_V_per_m2": 2.76, "asymmetry": 0.04, "isotope": "2H", "quadrupole_coupling_size_MHz": 0.191, "highest_NQR_line_MHz": 0.145}, "H18": {"Vzz_1e21_V_per_m2": 3.75, "asymmetry": 0.15, "isotope": "2H", "quadrupole_coupling_size_MHz": 0.259, "highest_NQR_line_MHz": 0.204}, "O": {"Vzz_1e21_V_per_m2": -17.0, "asymmetry": 0.92, "isotope": "17O", "quadrupole_coupling_size_MHz": 10.5, "highest_NQR_line_MHz": 2.82}, "N": {"Vzz_1e21_V_per_m2": -1.88, "asymmetry": 0.21, "isotope": "14N", "quadrupole_coupling_size_MHz": 0.929, "highest_NQR_line_MHz": 0.746}, "I": {"Vzz_1e21_V_per_m2": -7.87, "asymmetry": 1.0, "isotope": "127I", "quadrupole_coupling_size_MHz": 131, "highest_NQR_line_MHz": 34.6}}}, "structure": {"cell": {"a": 7.537, "b": 7.66, "c": 10.82, "alpha": 82.93, "beta": 83.61, "gamma": 70.5}, "sites": [["C", "2i", 0.0175, 0.3778, 0.203], ["C", "2i", 0.0534, 0.6944, 0.8847], ["C", "2i", 0.068, 0.2092, 0.0217], ["C", "2i", 0.1805, 0.9458, 0.3405], ["C", "2i", 0.2102, 0.3517, 0.1994], ["C", "2i", 0.2139, 0.6769, 0.4915], ["C", "2i", 0.2412, 0.6415, 0.2594], ["C", "2i", 0.2602, 0.1835, 0.0172], ["C", "2i", 0.2819, 0.4332, 0.2965], ["C", "2i", 0.3314, 0.2531, 0.1064], ["C", "2i", 0.3599, 0.6772, 0.1424], ["H", "2i", 0.0147, 0.1534, 0.952], ["H", "2i", 0.0289, 0.9713, 0.3451], ["H", "2i", 0.0784, 0.5426, 0.7261], ["H", "2i", 0.0648, 0.6911, 0.4933], ["H", "2i", 0.09, 0.7025, 0.2474], ["H", "2i", 0.2033, 0.6755, 0.8786], ["H", "2i", 0.2182, 0.0127, 0.4121], ["H", "2i", 0.2023, 0.4136, 0.3856], ["H", "2i", 0.2306, 0.9942, 0.2492], ["H", "2i", 0.2349, 0.7657, 0.5557], ["H", "2i", 0.2983, 0.5334, 0.5158], ["H", "2i", 0.3173, 0.8236, 0.1072], ["H", "2i", 0.3536, 0.1106, 0.9429], ["H", "2i", 0.3429, 0.5987, 0.0697], ["H", "2i", 0.4183, 0.722, 0.3605], ["H", "2i", 0.4815, 0.2305, 0.105], ["H", "2i", 0.509, 0.6311, 0.1599], ["H", "2i", 0.492, 0.7785, 0.6653], ["O", "2i", 0.4777, 0.3545, 0.31], ["N", "2i", 0.2748, 0.741, 0.3635], ["I", "2i", 0.3102, 0.1455, 0.6461]], "relaxed_in": "r²SCAN+rVV10", "starting_structure": "a measured one from the Crystallography Open Database"}, "ground_state": {"method": "r²SCAN+rVV10", "program": "dft", "energy_above_hull_meV_per_atom": 127, "magnetic_order": "none"}, "notes_on_the_results": {"notes": ["By Löwdin's projections, I's p orbital along the axis of Vzz holds 1.93 electrons, and the two across it 1.88 each on average. These counts move charge from anions to cations, so they compare only between sites with like neighbours, and to about 0.03 electron. In our tests an imbalance of under 0.2 electron followed the gradient poorly.", "Where the asymmetry is near 1, Vzz's sign and axis say little."]}, "run_times": {"this_property": ["r²SCAN+rVV10 single point with electric field gradients (64 atoms, 75 k-points): 34 s on 16 vCPUs (Intel Xeon).", "r²SCAN+rVV10 single point (64 atoms, 75 k-points): 39 s on 16 vCPUs (Intel Xeon).", "Together these used 19 vCPU-minutes."]}}